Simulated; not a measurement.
{"formula": "Cr2RuN", "space_group": "R3m", "property": "Bader charges", "method": {"name": "r²SCAN, with Bader's analysis of the density", "program": "our DFT code", "known_error": "In our tests on over 100 crystals, our DFT code's and VASP's mean charges of an element differed by 0.01 e in the median, and by about 0.3 e at most, in perchlorates, where our DFT code's match a calculation with all the electrons."}, "notes": ["A Bader charge is not an oxidation state: in a salt it's usually smaller, and in an alloy it also counts how the atoms share the space.", "Our own script averages the atoms' charges, and gives any maximum of the density on a bond between two like atoms of a non-metal or metalloid to those atoms.", "Electrons between the atoms, as in an electride, count as an atom's unless the density has a maximum there.", "The remaining notes are on the crystal's structure and ground state.", "A non-collinear magnetic order, of which none was calculated, may be lower.", "r²SCAN can give a metal moments that are too large, or that the real one lacks, and can choose the wrong order.", "r²SCAN puts the magnetic metals Cr, Fe and Co too low in energy beside many of their compounds, so this crystal's energy above the hull may be too high."], "caution": "The crystal's structure or ground state is in some doubt; see the notes after the results.", "structure": {"cell": {"a": 2.757, "c": 19.9}, "sites": [["Cr", "3a", 0, 0, 0], ["Cr", "3a", 0, 0, 0.2114], ["Ru", "3a", 0, 0, 0.4408], ["N", "3a", 0, 0, 0.6042]], "relaxed_in": "r²SCAN", "starting_structure": "a calculated one from the Alexandria database"}, "values": {"mean_charges_e": {"Cr": 1.07, "Ru": -0.61, "N": -1.53}, "mean_basin_volumes_Å3": {"Cr": 9.1, "Ru": 16.4, "N": 9.0}}, "ground_state": {"method": "r²SCAN", "program": "our DFT code", "energy_above_hull_meV_per_atom": 138, "magnetic_order": "antiferromagnetic"}, "notes_on_the_results": {"notes": ["The remaining notes are on the crystal's structure and ground state.", "In its magnetic order, a distortion strains the crystal by up to 1.3% and shifts atoms by up to 0.06 Å, which is averaged out in the structure that is given."]}, "run_times": {"this_property": ["Our DFT code, r²SCAN single point with Bader charges (8 atoms, 3,136 k-points, spin-polarised): 3.0 min on 16 vCPUs (Intel Xeon)."]}}